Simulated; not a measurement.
{"formula": "MgSO4·H2O", "space_group": "C2/c", "property": "point defect", "of": {"defect": "interstitial H"}, "method": {"name": "HSE06 supercell at one k-point, with the atoms held where r²SCAN left them after a search in PBEsol, and corrected for its size", "program": "VASP 6.6.1, with our DFT code for the band gap and the permittivities, and pydefect 0.10.1 for the correction"}, "notes": ["Charges from +1 to −1 were calculated, in a supercell of 90 atoms whose images lie 10.3 Å apart. There, at one mean-value k-point, away from Γ, VASP relaxed eleven defect structures with PBEsol, and then, with r²SCAN, the best at each charge that the defect held. A relaxation stops, often at its first step in the second functional, once it is predicted to gain under 4 meV more in the first or 8 meV in the second, and that gain is counted. One that runs out of steps may have up to 50 meV left. The size correction (after Kumagai and Oba) uses a static permittivity of 4.5 to 7.8 by axis.", "Only its likeliest places were calculated, so a lower one may have been missed. Only the nearest neighbours are listed, so longer bonds may be left out.", "The remaining notes are on the crystal's structure and ground state.", "The gap in r²SCAN is typically 20 to 30% too narrow, by our tests."], "caution": "Some of these results are doubtful; see the notes after them.", "values": {"host_band_gap_eV": 7.67, "stable_charges": [1, -1], "transition_levels": [{"charges": "+1/-1", "above_valence_band_eV": 4.13, "below_conduction_band_eV": 3.54}]}, "structure": {"cell": {"a": 6.783, "b": 7.775, "c": 7.507, "beta": 116.09}, "sites": [["Mg", "4c", 0.25, 0.25, 0], ["H", "8f", 0.0875, 0.0439, 0.7057], ["S", "4e", 0, 0.4113, 0.25], ["O", "4e", 0, 0.8812, 0.25], ["O", "8f", 0.0259, 0.3037, 0.1013], ["O", "8f", 0.1972, 0.477, 0.8466]], "relaxed_in": "r²SCAN", "starting_structure": "a measured one from the Crystallography Open Database"}, "ground_state": {"method": "r²SCAN", "program": "our DFT code", "energy_above_hull_meV_per_atom": 0, "magnetic_order": "none"}, "notes_on_the_results": {"notes": ["VASP then ran HSE06 on four of the defect's structures and on the perfect cell, with the atoms held. Those are the states that were stable in r²SCAN or might become so, and the hybrid hasn't tested any other charge. The valence-band top is the perfect cell's highest level, moved by r²SCAN's step from its k-point to the true top, and the gap of 7.7 eV is HSE06's by our DFT code.", "As the Fermi level rises through the gap, the defect's charge goes from +1 to −1. (+1/−1) lies 4.13 eV above the valence-band top and 3.54 eV below the conduction-band bottom. It takes more than one electron at once (negative U), and there the charge 0 lies 0.73 eV higher.", "Counting from the valence-band top, the study from r²SCAN's energies, in the same gap, has (+1/−1) at 3.99 eV.", "At a charge of +1, it has 1 O at 1.02 Å. At a charge of −1, it has 1 O at 0.97 Å, and one O atom has moved 1.2 Å off its site.", "In r²SCAN the lowest state at a charge of −1 came from the proton's own structure, and lies 0.69 eV below the best from the other starting structures. From +1 to that state the H stays bonded to O, and one S–O bond lengthens from 1.60 to 2.69 Å.", "HSE06 often makes so wide a gap too narrow, by a few tenths of an eV or, in the widest, by over 2 eV, so levels may lie further from one edge or both than is given, and one just inside the true gap may be missed."], "on_the_method": {"known_error": "This sort of defect wasn't checked systematically, but donors' levels deeper than 0.1 eV were 0.3 eV from measured ones on average, and anion vacancies' 0.5 eV."}}, "run_times": {"this_property": ["Our DFT code, r²SCAN single point (18 atoms, 63 k-points): 14 s on 4 vCPUs (Intel Xeon).", "Our DFT code, HSE06 single point (18 atoms, 30 k-points): 28 s on 16 vCPUs (Intel Xeon).", "Our DFT code, r²SCAN single point with band energies (18 atoms, 135 k-points, bands at 4 k-points): 21 s on 4 vCPUs (Intel Xeon).", "Our DFT code, r²SCAN DFPT Γ-point phonons, permittivity and Born charges with their ground state (18 atoms, 63 k-points, further k-points of its own for the field's response): 24 s on 16 vCPUs (AMD EPYC).", "pydefect, finite-size charge corrections, 15 runs: 2 to 4 s each on 4 vCPUs (AMD EPYC), summing to 38 s.", "Its runs, timed or not, include those on the perfect crystal, and the semilocal search for the defect's structures."]}}